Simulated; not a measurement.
{"formula": "RuGe", "space_group": "P2_13", "property": "Seebeck coefficient against doping and temperature", "of": {"carriers": "holes"}, "method": {"name": "Boltzmann equation at a constant relaxation time, on HSE06's bands with spin–orbit coupling, as our own script fitted them to its levels and r²SCAN's", "program": "The DFT code and BoltzTraP2 26.3.1", "known_error": "In our tests on five undoped semimetals at 300 K, it had the wrong sign in two, and missed the measured coefficients by 8 to 79 μV/K, while it gave another, Fe₂VAl, a false gap of about 1 eV. In our tests on 16 doped crystals with gaps under 1 eV in r²SCAN, it missed 66 measured coefficients by 20 μV/K in the median, and nine in ten by under 70."}, "notes": ["BoltzTraP2 interpolated the bands from 153 k-points that symmetry leaves distinct, and misses further points near the edges by about 1 meV.", "In an intermetallic compound of a transition metal, HSE06 can make the gap far too wide.", "The undoped values hang on the gap, and the coefficient above all on the assumption that electrons and holes have the same relaxation time. At 300 K they hold only for a perfect crystal, since a real one's defects can outnumber so few carriers. At 300 K the coefficient can be tens of μV/K off, since the sums count no state over 18 kT from the Fermi level.", "Each mass is that of one parabolic band with as many holes and the same conductivity or Seebeck coefficient. Those are of the holes alone, and count the undoped crystal's own among them.", "While one sign of carrier conducts, the coefficient depends on how the relaxation time changes with energy, and not on its length. The second set of values has scattering in proportion to the density of states, which in doped crystals missed measurements by more, nearly always falling short, and sometimes had the wrong sign.", "Doping only moves the Fermi level in the static crystal's bands, which is crude at 10²¹ per cm³. Phonon drag and polarons are left out, and whether the crystal can be so doped or so heated isn't calculated.", "The remaining notes are on the crystal's structure and ground state.", "In an intermetallic compound, boride, carbide or silicide of a transition metal, the gap in r²SCAN can be too wide as well as too narrow."], "caution": "Some of these results are doubtful; see the notes after them.", "structure": {"cell": {"a": 4.854}, "sites": [["Ru", "4a", 0.3727, 0.3727, 0.3727], ["Ge", "4a", 0.6639, 0.6639, 0.6639]], "relaxed_in": "r²SCAN", "starting_structure": "a calculated one from the Materials Project"}, "values": {"net_doping_per_cm3": [1e+18, 1e+19, 1e+20, 1e+21], "seebeck_coefficient_microvolt_per_K": {"300 K": [651, 453, 259, 94], "600 K": [95, 342, 336, 152], "900 K": [48, 77, 251, 184]}, "seebeck_coefficient_with_scattering_by_density_of_states_microvolt_per_K": {"300 K": [602, 404, 216, 75], "600 K": [339, 424, 309, 135], "900 K": [228, 244, 298, 169]}, "conductivity_over_relaxation_time_1e18_per_ohm_m_s": {"300 K": [0.018, 0.18, 1.8, 16], "600 K": [0.18, 0.25, 1.7, 16], "900 K": [1.5, 1.5, 2.3, 16]}, "undoped_seebeck_coefficient_microvolt_per_K": {"300 K": 109, "600 K": 52, "900 K": 44}, "undoped_seebeck_coefficient_with_scattering_by_density_of_states_microvolt_per_K": {"300 K": 624, "600 K": 316, "900 K": 226}, "undoped_conductivity_over_relaxation_time_1e18_per_ohm_m_s": {"300 K": 0.00046, "600 K": 0.18, "900 K": 1.5}, "undoped_carriers_of_each_sign_per_cm3": {"300 K": 1.4e+16, "600 K": 6e+18, "900 K": 5.4e+19}, "fermi_level_below_the_valence_band_top_eV": {"300 K": [-0.13, -0.07, -0.01, 0.09], "600 K": [-0.22, -0.19, -0.08, 0.08], "900 K": [-0.21, -0.2, -0.15, 0.05]}, "conductivity_mass_in_electron_masses": {"300 K": [1.5, 1.5, 1.6, 1.7], "600 K": [1.7, 1.7, 1.7, 1.7], "900 K": [1.7, 1.7, 1.7, 1.8]}, "seebeck_mass_in_electron_masses": {"300 K": [3.4, 3.4, 3.4, 3.3], "600 K": [3.2, 3.2, 3.2, 3.1], "900 K": [3.0, 3.0, 3.0, 2.8]}, "highest_power_factor_over_relaxation_time_1e10_W_per_m_K2_s": {"300 K": 16, "600 K": 38, "900 K": 54}, "doping_at_that_power_factor_per_cm3": {"300 K": 4e+20, "600 K": 1e+21, "900 K": 1e+21}, "seebeck_coefficient_at_that_power_factor_microvolt_per_K": {"300 K": 149, "600 K": 154, "900 K": 184}, "gap_of_these_bands_eV": 0.52}, "ground_state": {"method": "r²SCAN", "program": "dft", "energy_above_hull_meV_per_atom": 7, "magnetic_order": "none"}, "notes_on_the_results": {"notes": ["The bands are r²SCAN's, corrected by a fit to HSE06's own levels at 50 k-points. Near the edges the fit misses a point that is left out of it by about 7 meV, on average.", "The bands have a gap of 0.52 eV, against a gap of 0.11 eV in r²SCAN with spin–orbit coupling. HSE06 was made self-consistent on a thin k-mesh, which can widen a narrow gap by about 0.05 eV.", "Within 0.3 eV of their top, the valence bands have maxima at a point near k = (0.25, 0, 0) (6 valleys, with one spin) and at a point near k = (0.24, 0, 0) (6 valleys, with one spin, 0.08 eV lower). Here k is in the reciprocal axes of the conventional cell. Valleys with a barrier of under 15 meV between them count as one. Where the coupling parts the spins, a valley that is named for a point may lie beside it.", "The undoped crystal's own electrons and holes change the coefficient by 10 μV/K or more up to 10¹⁹ per cm³ at 600 K and up to 10²⁰ at 900 K, and the second set's often at heavier doping and lower temperature too. Those values hang on the gap, and on giving electrons and holes the same relaxation time.", "The highest power factor is sought among the dopings of 10¹⁷ to 10²¹ per cm³ that give the coefficient the carriers' own sign, and leave the Fermi level within 0.5 eV of the gap. At 900 K it is still rising at one of those limits.", "The remaining notes are on the crystal's structure and ground state.", "Learned potentials relaxed some other structures of this formula and put them higher, and DFT didn't calculate them, so one may still be lower."]}, "run_times": {"this_property": ["r²SCAN+SOC single point with band energies, 4 runs (8 atoms, 250 k-points): from 19 s (bands at 35 k-points) to 59 s (bands at 73 k-points) on 16 vCPUs, summing to 2.5 min.", "r²SCAN+SOC single point with band energies, 3 runs (8 atoms, 250 k-points): from 43 s to 51 s (both of those: bands at 6 k-points) on 4 vCPUs (AMD EPYC), summing to 2.4 min.", "Gaussian-process model of a hybrid's correction to the bands, 4 runs: 1 to 2 s each on 4 vCPUs (AMD EPYC), summing to 6 s.", "HSE06+SOC single point with band energies, 3 runs (8 atoms, 32 k-points, light settings): from 4.4 min to 6.3 min (both of those: bands at 13 k-points) on 16 vCPUs (AMD EPYC), summing to 17 min.", "BoltzTraP2, band interpolation and Boltzmann transport (8 atoms, 18 bands, 153 irreducible k-points): 6 s on 4 vCPUs (AMD EPYC).", "BoltzTraP2, band interpolation and search for valleys (8 atoms, 18 bands, 153 irreducible k-points): 2 s on 4 vCPUs (AMD EPYC).", "Together these used 5.3 vCPU-hours."]}}